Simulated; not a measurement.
{"formula": "Rb3IrO4", "space_group": "I4/mmm", "property": "Mössbauer parameters", "of": {"nucleus": "193Ir"}, "method": {"name": "r²SCAN", "program": "dft", "known_error": "These runs use the DFT code's usual PAW data, as the ground state did."}, "notes": ["The hyperfine field rests on the calculated magnetic order, leaves out its orbital and dipolar parts, which can be as large, and isn't given as a value. It has hardly been tested at this nucleus, and may be several times off.", "Spin–orbit coupling is left out, which can move the gradients at and beside Ir. In our tests it moved some heavy elements' by next to nothing, and Bi's in Bi₂Se₃ by over half.", "The gradients are those of the magnetic state, whose order, uneven filling of the orbitals or slight distortion can give a site a gradient or an asymmetry that the structure's symmetry forbids.", "The gradient at Ir depends on how its open d shell is filled, which spin–orbit coupling, left out here, can change. In our tests on four salts of Fe with nearly degenerate d orbitals, the splittings were mostly 1.6 to 3 times too large.", "The remaining notes are on the crystal's structure and ground state.", "The magnetic orders were compared without spin–orbit coupling, which is strong on Ir, and can change which is lowest.", "r²SCAN can choose the wrong magnetic order, or give one to a crystal that really has none."], "caution": "The crystal's structure or ground state is in some doubt; see the notes after the results.", "values": {"sites": {"Ir": {"isomer_shift_mm_per_s": 2.82, "quadrupole_splitting_mm_per_s": 4.13, "Vzz_1e21_V_per_m2": 26.8, "asymmetry": 0, "Vzz_axis": "along c", "contact_hyperfine_field_T": null}}}, "structure": {"cell": {"a": 6.542, "c": 7.416}, "sites": [["Rb", "2a", 0, 0, 0], ["Rb", "4d", 0, 0.5, 0.25], ["Ir", "2b", 0, 0, 0.5], ["O", "8h", 0.2999, 0.2999, 0]], "relaxed_in": "r²SCAN", "starting_structure": "a calculated one, made by putting other elements into a structure from the Materials Project or the Crystallography Open Database and relaxing it with the learned potential PET-OMat"}, "ground_state": {"method": "r²SCAN", "program": "dft", "energy_above_hull_meV_per_atom": 0, "magnetic_order": "antiferromagnetic", "kind_of_order_is_decided_in_this_method": false}, "notes_on_the_results": {"notes": ["The parameters are for atoms at rest. Velocities are for the γ ray of 73 keV. The splitting has the sign of eQVzz, for the ground level's tabulated quadrupole moment Q of +751 mb (Stone, IAEA, INDC(NDS)-0833, 2021).", "At Ir the calculation gives a contact hyperfine field of size 29.4 T.", "By Löwdin's projections in the DFT code, Ir's d orbitals hold 6.86 electrons, and dxy + dx²−y² − (dxz + dyz)/2 − dz² is −1.16, with z along the axis of Vzz. These counts move charge from anions to cations, so they compare only between sites with like neighbours, and to about 0.03 electron. A positive imbalance makes Vzz more positive, but uneven p orbitals, which aren't counted, often outweigh it.", "The isomer shift is against Ir metal, from the density at the nucleus by a straight line that is fitted to the measured shifts of 7 sites. So few sites make the known error itself unsure, and five of them are complex ions, which we calculated in salts of our own choice.", "The remaining notes are on the crystal's structure and ground state.", "The magnetic order is undecided, since the lowest states are too close to rank with confidence.", "The gap depends on the order: in r²SCAN and on the same k-points, another state, with a net moment of 2.0 μB per formula unit, has a gap that is 0.18 eV narrower.", "Without a U, the gap in r²SCAN of a compound with moments on an open d shell can be several times too narrow.", "We don't give the band gap with spin–orbit coupling, which is in doubt."]}, "run_times": {"this_property": ["r²SCAN single point with electric field gradients (16 atoms, 128 k-points, spin-polarised): 36 s on 4 vCPUs (Intel Xeon).", "r²SCAN single point (16 atoms, 128 k-points, spin-polarised): 17 s on 16 vCPUs (AMD EPYC).", "Together these used 6.9 vCPU-minutes."]}}